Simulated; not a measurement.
{"formula": "Cu2AgAl2", "space_group": "P4/mbm", "property": "electric field gradients and quadrupole couplings", "method": {"name": "r²SCAN", "program": "dft", "known_error": "In our tests on 74 crystals, 83 quadrupole couplings of various elements lay typically 10% from the measured ones, and within 25% four times in five, though small ones can be far off."}, "notes": ["The gradients are for atoms at rest. Vzz is the tensor's principal value of largest size. A coupling is the size of eQVzz/h, for the isotope's tabulated quadrupole moment Q (Stone, IAEA, INDC(NDS)-0833, 2021)."], "caution": "Some of these results are doubtful; see the notes after them.", "values": {"sites": {"Cu": {"Vzz_1e21_V_per_m2": -0.72, "asymmetry": 0.85, "Vzz_axis": "at right angles to c (towards a neighbouring Cu)", "isotope": "63Cu", "quadrupole_coupling_size_MHz": 3.86, "highest_NQR_line_MHz": 2.15}, "Ag": {"Vzz_1e21_V_per_m2": 2.73, "asymmetry": 0.0}, "Al": {"Vzz_1e21_V_per_m2": 2.72, "asymmetry": 0.32, "isotope": "27Al", "quadrupole_coupling_size_MHz": 9.65, "highest_NQR_line_MHz": 2.84}}}, "structure": {"cell": {"a": 7.188, "c": 2.744}, "sites": [["Cu", "4g", 0.1233, 0.6233, 0], ["Ag", "2a", 0, 0, 0], ["Al", "4h", 0.3273, 0.8273, 0.5]], "relaxed_in": "r²SCAN", "starting_structure": "a calculated one from the Alexandria database"}, "ground_state": {"method": "r²SCAN", "program": "dft", "energy_above_hull_meV_per_atom": 100, "magnetic_order": "none"}, "notes_on_the_results": {"notes": ["At Cu, a coarser mesh of k-points changes the gradient by 18%.", "By Löwdin's projections, Cu's d orbitals hold 9.73 electrons, and dxy + dx²−y² − (dxz + dyz)/2 − dz² is +0.02, with z along the axis of Vzz. These counts move charge from anions to cations, so they compare only between sites with like neighbours, and to about 0.03 electron. A positive imbalance makes Vzz more positive, but uneven p orbitals, which aren't counted, often outweigh it.", "At Ag and Al, a coarser mesh of k-points may change the gradient by up to a quarter, or by 0.04 × 10²¹ V/m² where it is small.", "Where the asymmetry is near 1, Vzz's sign and axis say little."]}, "run_times": {"this_property": ["r²SCAN single point with electric field gradients (10 atoms, 2,688 k-points): 31 s on 16 vCPUs (Intel Xeon).", "r²SCAN single point with electric field gradients (10 atoms, 1,300 k-points): 29 s on 4 vCPUs (Intel Xeon).", "r²SCAN single point (10 atoms, 600 k-points): 37 s on 4 vCPUs (Intel Xeon).", "Together these used 13 vCPU-minutes."]}}